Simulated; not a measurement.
{"formula": "Y7Te", "space_group": "Cmcm", "property": "relaxed structure and formation energy", "method": {"name": "r²SCAN", "program": "dft", "known_error": "On alloys and other crystals with few anions or none in our tests, it missed measured formation enthalpies by 0.05 eV per atom and volumes by 1.5% on average. Its competing phases and elements may have used any of our builds. Put on one zero, their energies agreed within 0.13 meV per atom in nine of ten, but about one magnetic run in fifty ended in another state."}, "notes": ["A learned potential took the relaxation's first steps, and DFT finished it. No distortion of lower symmetry was looked for, except any that an order of spins or orbitals brings, so the crystal may be unstable against one.", "The values with spin–orbit coupling rest on a further run, with no atom moved and the spins started along c. All the others leave it out.", "The hull is built from a list of measured and predicted phases of these elements, in the same method. Most of those were relaxed by a learned potential and then loosely by DFT, which in a few left the potential's cell as it was.", "In our tests the cohesive energies of 22 transition metals missed by 0.4 eV per atom on average, and a compound carries its elements' errors in proportion.", "The states at the Fermi level are averaged over about 0.1 eV.", "A label such as Y1 counts that element's sites, in the structure's order.", "The formation energy is relative to hcp Y (ferromagnetic in r²SCAN, unlike the real metal; the moments lower that metal by about 40 meV per Y atom) and trigonal Te.", "Our list of phases has no other structure of this formula, so none was compared."], "caution": "Some of these results are doubtful; see the notes after them.", "values": {"formation_energy_eV_per_atom": -0.376, "energy_above_hull_meV_per_atom": 20, "cohesive_energy_eV_per_atom": 4.26, "band_gap_eV": 0.0, "states_at_fermi_level_per_eV_per_atom": 0.72, "unenhanced_sommerfeld_coefficient_mJ_per_K2_per_mol_of_atoms": 1.69, "density_g_per_cm3": 4.9, "volume_Å3_per_atom": 31.78, "magnetic_order": "ferrimagnetic", "kind_of_order_is_decided_in_this_method": false, "net_moment_μB_per_formula_unit": 0.42, "formation_energy_with_spin_orbit_eV_per_atom": -0.374, "band_gap_with_spin_orbit_eV": 0.0, "states_at_fermi_level_with_spin_orbit_per_eV_per_atom": 0.72, "dimensions_of_bonding": 3, "is_polar": false, "nearest_neighbours_Å": {"Y–Te": 3.16, "Y–Y": 3.42}, "neighbours": {"Y1": "3 Te (2 at 3.24 and 1 at 3.70 Å) and 10 Y (4 at 3.61, 4 at 3.74 and 2 at 3.89 Å)", "Y2": "12 Y at 3.42 to 3.89 Å [anticuboctahedron]", "Y3": "2 Te at 3.16 Å and 10 Y at 3.43 to 3.89 Å", "Y4": "1 Te at 3.32 Å and 11 Y at 3.43 to 3.89 Å", "Te": "9 Y at 3.16 to 3.70 Å"}, "lowest_mixture_of_other_formulas": [{"formula": "Y", "share_of_atoms": 0.542}, {"formula": "Y8Te3", "space_group": "C2/m", "share_of_atoms": 0.458, "formation_energy_eV_per_atom": -0.863, "structure_is_from": "the Materials Project"}], "energy_above_that_mixture_meV_per_atom": 20}, "structure": {"cell": {"a": 3.888, "b": 12.583, "c": 20.792}, "sites": [["Y", "4c", 0, 0.052, 0.25], ["Y", "8f", 0, 0.1408, 0.0144], ["Y", "8f", 0, 0.2584, 0.6479], ["Y", "8f", 0, 0.4757, 0.1111], ["Te", "4c", 0, 0.3457, 0.25]], "relaxed_in": "r²SCAN", "before_relaxation": {"source": "a guess, made by putting other elements into another crystal's structure, and relaxing or resizing it with learned potentials", "space_group": "Cmcm", "cell": {"a": 3.865, "b": 12.639, "c": 20.734}, "sites": [["Y", "4c", 0, 0.059, 0.25], ["Y", "8f", 0, 0.1396, 0.0112], ["Y", "8f", 0, 0.2522, 0.6473], ["Y", "8f", 0, 0.4813, 0.1129], ["Te", "4c", 0, 0.3535, 0.25]]}}, "notes_on_the_results": {"notes": ["Through its 3 Te, Y1 shares edges with 2 Y, and corners with 20 Y (Y–Te–Y 66 to 143°). Through its 2 Te, Y3 shares edges with 2 Y, and corners with 12 Y (Y–Te–Y 66 to 142°). Through its 1 Te, Y4 shares corners with 8 Y (Y–Te–Y 67 to 142°).", "The relaxed crystal is itself among the listed phases, one built by analogy with a form of Lu₇Te.", "The magnetic order is undecided, since the lowest states are too close to rank with confidence. DFT often gives a metal weak moments that the real one lacks, so this one's may not be real.", "In its magnetic order, a distortion shifts atoms by up to 0.05 Å, which is averaged out in the structure that is given. Before that averaging, half of Y4 has 1 Te at 3.34 Å and half has 1 Te at 3.30 Å."]}, "run_times": {"relaxation_and_ground_state": ["The learned potential PET-MAD, first guess at the structure, which DFT may not use (16 atoms): 18 s on 4 vCPUs (AMD EPYC).", "r²SCAN single point (16 atoms, 24 k-points, spin-polarised): 85 s on 4 vCPUs (AMD EPYC).", "r²SCAN single point, 20 runs: from 9 s (16 atoms, 120 k-points, light settings) to 5.7 min (32 atoms, 162 k-points, spin-polarised) on 16 vCPUs (AMD EPYC), summing to 27 min.", "r²SCAN relaxation, 2 runs (spin-polarised): 81 s (16 atoms, 80 k-points, 6 steps) and 5.3 min (32 atoms, 162 k-points, 5 steps) on 16 vCPUs (AMD EPYC).", "r²SCAN single point with band energies (32 atoms, 162 k-points, bands at 99 k-points, spin-polarised): 7.3 min on 16 vCPUs (AMD EPYC).", "r²SCAN single point with density of states (32 atoms, 20 k-points, 160-point k-mesh for the density of states, spin-polarised): 1.8 min on 16 vCPUs (AMD EPYC).", "r²SCAN+SOC single point with density of states (32 atoms, 20 k-points, 160-point k-mesh for the density of states): 6.9 min on 16 vCPUs (AMD EPYC).", "Together these used 13 vCPU-hours."]}}